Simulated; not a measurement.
{"step": "Cu(acac)* + H* → Cu* + Hacac*", "abbreviations": {"Hacac": "acetylacetone (enol), C5H8O2", "acac": "acetylacetonate, C5H7O2"}, "face": "Cu(111)", "about": "Part of a network of reactions for the thermal atomic layer deposition of Cu on itself. The slab was cut from the crystal at rev-vdW-DF2's lattice (a = 3.608 Å), and is 6.2 Å thick, with its lowest 50% of atoms held. In rev-vdW-DF2's tests of this slab with Cl, CO and an adatom, a finer k-mesh than the energies' moved an energy of adsorption by up to 0.02 eV (1.4%), a wider cell (where the site was the same) by 0.03 eV (2.2%), and more held layers by 0.04 eV (3.0%), where the percentages are of those energies' mean size.", "method": "Plane-wave PAW DFT in our DFT code. rev-vdW-DF2 made the structures and vibrations, from starts that learned potentials proposed, and r²SCAN+rVV10, optB88-vdW and RPBE are single points on those structures. optB88-vdW is close kin to rev-vdW-DF2, so their agreement shows little, and RPBE has no dispersion, so it binds large fragments too weakly. A star marks what is adsorbed. Each fragment is alone in its cell on a clean face, where a film that grows is crowded and rough. Energies are electronic, with no zero-point energy unless they say so. The slab is Cu64, with its lowest 32 atoms held, in a cell of 0.90 nm² by 25 Å, with a dipole correction. Its k-mesh is 2×2 shifted for structures and 4×4 shifted for energies, which are extrapolated from a Gaussian smearing of 0.2 eV. Each energy had a search for lower electronic states. rev-vdW-DF2's also tested for a magnet, and the other methods have spin only where it found one. Wavenumbers are with the slab held still, so by the reduced mass the stretch of a bond to one of its atoms is too low, by up to about half where that atom is much the lighter. Reactants and products are each at their lowest found, and apart, from runs that aren't among those timed here. Atoms count as bonded within 1.22 times the sum of their covalent radii plus 0.1 Å, and hollows of different stacking aren't told apart.", "search": "The learned potential PET-MAD began 32 scans, and refined the lowest, which it also tried at 24 other places. Another learned potential climbed from 32 copies of the lowest tops. DFT tried 2 of the lowest paths, and a lower one may exist. Moves between sites and conformers are taken to be faster than the step. One calculator jumped between all these structures, which is the likely cause of any warning on its trajectory's energy.", "known_errors": ["Against 15 barriers of small molecules on Ru, Rh, Ir and NiAl, derived from measurements (three are those of functionals that match molecular beams, one of them RPBE), the mean absolute error was 0.41 eV (46% of the mean size) in rev-vdW-DF2, 0.50 (55%) in r²SCAN+rVV10, 0.35 (39%) in optB88-vdW and 0.16 (18%) in RPBE. On average rev-vdW-DF2 put the 7 from the gas 0.56 eV (77%) too low, the 5 splittings on the surface 0.29 eV (31%) too low and the 3 recombinations 0.28 eV (22%) too high. In rev-vdW-DF2, 29 differences between them of over 0.2 eV (0.87 on average) were 58% off, and 86% had the right sign. So rev-vdW-DF2 missed our pass mark (0.2 eV and 25%, with differences under 50% off and 85% right in sign). RPBE met it. Trends between faces are barely tested. No measured case had a halogen, a precursor or a large ligand, or was on Mo or a silicide.", "In all 26 whole reactions that were checked against tabulated enthalpies (of metal halides, carbonyls and RuO₄), all four methods put the way from the gaseous precursor to the film too far uphill, by a mean 1.6 to 1.9 eV a molecule (47% to 57% of the mean size). Their spread doesn't show this error, and how it's shared among the steps is unknown.", "A random 162 steps were searched again on PET-MAD alone, about three times as hard and from another seed. In rev-vdW-DF2 its top was over 0.1 eV lower (about 14% of a typical barrier) in 24, and that much higher in 11. Only 10 of the lower ones were converged saddles that lead to the products, and those were at most 0.5 eV lower.", "As a test of the program alone, VASP made r²SCAN+rVV10 single points on the same structures for 1099 steps of smaller fragments without spin. Its barriers differed from our DFT code's by a mean 0.004 eV (0.6% of their mean size), and by at most 0.03."], "outcome": "The top is a saddle that was converged on DFT's forces, with a negative curvature along its mode. DFT relaxations from its two sides gave the structures before and after it. Those could stop at 0.05 eV/Å, so either may be a shelf and no true minimum. It's the highest point of a path of several stages, not all of which DFT followed.", "top_above_the_reactants_eV": {"rev-vdW-DF2": 0.97, "r²SCAN+rVV10": 1.24, "optB88-vdW": 0.92, "RPBE": 1.08, "range": "0.32 eV, 30% of their mean size (0.32 eV without RPBE)"}, "reaction_energy_eV": {"rev-vdW-DF2": 0.47, "r²SCAN+rVV10": 0.8, "optB88-vdW": 0.44, "RPBE": 0.54, "range": "0.36 eV, 64% of their mean size (0.36 eV without RPBE)", "signs": "agree"}, "rates": {"about": "By transition-state theory, at kT/h over the highest in free energy of the top and the two sides, with no tunnelling, diffusion or count of equivalent paths. Where two fragments meet, a constant is per site, and is to be multiplied by both coverages. The adsorbate's atoms vibrate harmonically on a rigid slab, with imaginary modes and those under 50 cm⁻¹ raised to that, which understates the entropy of what is loosely bound.", "°C": [200, 300, 400], "forward": {"rev-vdW-DF2_zero_point_change_to_the_top_eV": 0.09, "rev-vdW-DF2_prefactor_over_the_top_at_300_°C_per_s": "2.3e+13", "log10_rate_constant_per_s": {"rev-vdW-DF2": [1.9, 4.0, 5.4], "r²SCAN+rVV10": [-0.9, 1.6, 3.4], "optB88-vdW": [2.5, 4.5, 5.8], "RPBE": [0.8, 3.1, 4.6], "range": [3.4, 2.9, 2.4], "range_without_RPBE": [3.4, 2.9, 2.4]}}, "backward": {"rev-vdW-DF2_zero_point_change_to_the_top_eV": 0.0, "rev-vdW-DF2_prefactor_over_the_top_at_300_°C_per_s": "2.0e+12", "log10_rate_constant_per_s": {"rev-vdW-DF2": [6.9, 7.9, 8.6], "r²SCAN+rVV10": [7.6, 8.4, 9.0], "optB88-vdW": [7.2, 8.1, 8.8], "RPBE": [6.6, 7.6, 8.4], "range": [1.0, 0.8, 0.6], "range_without_RPBE": [0.7, 0.5, 0.4]}}}, "in_rev-vdW-DF2": {"apart": {"Cu(acac)*": "Cu to 3 Cu; O to 1 Cu", "H*": "H to 3 Cu", "Cu*": "Cu to 3 Cu", "Hacac*": "no bond to the slab"}, "along_the_path": {"before": {"eV_against_the_top_on_the_structures_mesh": -0.72, "parting_Cu1–O15_Å": 1.92, "forming_O7–H16_Å": 0.98, "bonded": "Cu to 3 Cu"}, "top": {"eV_against_the_top_on_the_structures_mesh": 0.0, "parting_Cu1–O15_Å": 2.88, "forming_O7–H16_Å": 0.99, "bonded": "Cu to 3 Cu"}, "after": {"eV_against_the_top_on_the_structures_mesh": -0.09, "parting_Cu1–O15_Å": 3.9, "forming_O7–H16_Å": 0.99, "bonded": "Cu to 3 Cu; O to 1 Cu"}}, "at_the_top": {"bonds_to_the_slab_Å": {"Cu1–Cu(s)": [2.33, 2.38, 2.53]}, "own_bonds_Å": {"C2–C6": 1.49, "C6–O7": 1.35, "C6–C8": 1.36, "C8–C10": 1.45, "C10–C11": 1.51, "C10–O15": 1.25}, "bader_charge_e": 0.04, "bader_charges_e": {"Cu1": 0.15, "C2": 0.01, "C6": 0.53, "O7": -1.12, "C8": -0.03, "C10": 0.89, "C11": -0.02, "O15": -1.14}, "work_function_eV": {"clean": 5.02, "with_it": 3.63}, "d_band_centre_of_the_bonded_atoms_when_clean_eV": -2.44, "largest_move_of_a_slab_atom_Å": 0.13, "wavenumbers_cm-1": "64i 32 39 51 63 73 87 96 104 109 138 180 184 197 350 374 440 487 500 599 627 794 873 909 973 987 1002 1019 1158 1184 1248 1324 1352 1370 1396 1414 1417 1427 1515 1627 2887 2888 2967 2986 3044 3048 3096 3364", "structure_Å": "Cu1 0.00 0.00 1.84; C2 1.87 4.09 3.80; H3 2.56 3.53 4.44; H4 1.60 5.03 4.28; H5 2.41 4.33 2.86; C6 0.67 3.27 3.47; O7 0.92 2.06 2.91; C8 -0.61 3.69 3.69; H9 -0.72 4.62 4.24; C10 -1.83 3.11 3.16; C11 -3.12 3.81 3.50; H12 -3.25 4.67 2.81; H13 -3.97 3.13 3.34; H14 -3.12 4.21 4.52; O15 -1.84 2.14 2.36; H16 1.81 2.04 2.48; Cu(s) 0.10 -1.85 0.11; Cu(s) -1.23 0.30 -0.12; Cu(s) 1.43 0.33 -0.03"}}, "run_times": ["a search for a fragment's poses with the learned potential PET-MAD (79 atoms): 973 s on 16 vCPUs (AMD EPYC).", "a search for a step's saddles with the learned potential PET-MAD (80 atoms): 2,465 s on 16 vCPUs (AMD EPYC).", "rev-vdW-DF2 search for a saddle and its ends in our DFT code, with the learned potential PET-MAD choosing the steps, 2 runs (80 atoms): 1,750 to 6,938 s each on 16 vCPUs (AMD EPYC, Intel Xeon).", "rev-vdW-DF2 relaxation of a slab in our DFT code (64 atoms): 33 s on 16 vCPUs (AMD EPYC).", "rev-vdW-DF2 single point on a slab in our DFT code, with a search for lower electronic states, 3 runs (64 to 80 atoms): 22 to 687 s each on 16 vCPUs (AMD EPYC, Intel Xeon).", "r²SCAN+rVV10 single point on a slab in our DFT code, with a search for lower electronic states, 2 runs (64 to 80 atoms): 210 to 285 s each on 16 vCPUs (AMD EPYC, Intel Xeon).", "optB88-vdW single point on a slab in our DFT code, with a search for lower electronic states, 2 runs (64 to 80 atoms): 73 to 104 s each on 16 vCPUs (AMD EPYC, Intel Xeon).", "RPBE single point on a slab in our DFT code, with a search for lower electronic states, 2 runs (64 to 80 atoms): 50 to 76 s each on 16 vCPUs (AMD EPYC).", "searches for saddles and their ends with a learned potential, and not DFT (80 atoms): 36 s on one shared H100.", "rev-vdW-DF2 force constants of an adsorbate by finite differences in our DFT code, 3 runs (80 atoms): 450 to 555 s each on 16 vCPUs (AMD EPYC)."]}